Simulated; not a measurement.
{"formula": "Cr2RuN", "space_group": "R3m", "property": "optical response and colour of a metal", "method": {"name": "r²SCAN", "program": "dft", "known_error": "In our tests on 21 metals, its reflectance near 633 nm missed the measured one by 4 percentage points in the median, but by 19 to 28 in copper, TiN and AuAl₂, and in an earlier test by 38 in VN."}, "notes": ["The spectrum is that of independent particles, without local fields or spin–orbit coupling. The free electrons' damping isn't calculated, but taken as 0.1 eV. The transitions between bands are smeared by 0.1 eV, and their lifetimes, which would smooth peaks and dips, are left out.", "A reflectance is a flat surface's at normal incidence, and the colour is that of its mirror reflection in daylight. They and ε are means over polarisations. The film is free-standing and has that mean ε, and the sunlight is AM1.5G. The sphere is far smaller than the wavelength, and a value for a range is a mean over photon energy.", "These are the figures of the magnetic order that is given, and can change much with that order. The plasma energy and colour can be far off if the moments are false. Its magnetic order, with its orbitals, has less symmetry than the structure, and so adds to any difference between polarisations. Domains, or warmth, would average that part out.", "The lowest plasmon is taken as the first energy at which ε₁ rises through zero with an ε₂ under 2, or under 5 if that zero is sharp. The strongest peak of energy loss can lie far higher. Over 8 eV ε₁ often grazes zero, so the plasmon can be many eV wide, and another zero could have counted. Its energy hasn't been tested against measurement.", "The remaining notes are on the crystal's structure and ground state.", "A non-collinear magnetic order, of which none was calculated, may be lower.", "r²SCAN can give a metal moments that are too large, or that the real one lacks, and can choose the wrong order.", "r²SCAN puts the magnetic metals Cr, Fe and Co too low in energy beside many of their compounds, so this crystal's energy above the hull may be too high."], "caution": "The crystal's structure or ground state is in some doubt; see the notes after the results.", "values": {"unscreened_plasma_energy_of_free_electrons_eV": 3.03, "polarisation_of_plasmon_and_onset": "across c", "lowest_plasmon_eV": 11.1, "interband_onset_eV": null, "reflectance_percent": {"450 nm": 60, "550 nm": 62, "633 nm": 63, "650 nm": 63}, "permittivity_at_633_nm": {"ε1": 1.5, "ε2": 39}, "interband_ε2": {"0.5 eV": 88, "0.75 eV": 57, "1 eV": 48, "1.25 eV": 42, "1.5 eV": 39, "2 eV": 37, "3 eV": 23, "5 eV": 9.4}, "colour_CIELAB": {"L*": 83, "a*": 0, "b*": 2, "C*": 2}, "sunlight_absorbed_by_an_opaque_piece_percent": 37, "daylight_through_a_10_nm_film_percent": 12, "width_of_hyperbolic_range_eV": null, "absorption_of_a_small_sphere_in_water_um2_per_um3": {"400 to 700 nm": 9.2, "700 to 1350 nm": 3.1}, "mean_interband_ε2_from_800_to_2500_nm": 52}, "structure": {"cell": {"a": 2.757, "c": 19.9}, "sites": [["Cr", "3a", 0, 0, 0], ["Cr", "3a", 0, 0, 0.2114], ["Ru", "3a", 0, 0, 0.4408], ["N", "3a", 0, 0, 0.6042]], "relaxed_in": "r²SCAN", "starting_structure": "a calculated one from the Alexandria database"}, "ground_state": {"method": "r²SCAN", "program": "dft", "energy_above_hull_meV_per_atom": 138, "magnetic_order": "antiferromagnetic"}, "notes_on_the_results": {"notes": ["The free electrons' plasma energy is 3.03 eV (3.3 across c and 2.3 along c). The plasmon is given for light polarised across c, where the crystal conducts best. That polarisation's ε₁ first rises through zero at 0.71 eV, but with an ε₂ of 65 that is too damped to count as a plasmon. The lowest zero that is sharp, or has little loss, is the plasmon at 11.10 eV.", "For light polarised across c, the ε₂ of the transitions between bands is already over 1 at 0.3 eV, the lowest energy that is looked at, so no onset is given. A clear window, in which it stays under 1 just above the plasmon, is looked for only where the plasmon lies under 5 eV.", "At 633 nm, by axis, ε is 0.46 + 38i across c and 3.7 + 40i along c.", "The absorption of a small sphere of it in water has no strong, clear peak between 0.5 and 5 eV, but rises to 56 μm² per μm³ by 5 eV. The sphere's plasmon needs ε₁ near −3.5 and a small ε₂.", "From 1.77 eV to 2.53 eV, ε₁ is negative for one polarisation and positive for another, and that is the widest of several such stretches. But to count as hyperbolic it has to be larger in size than ε₂ in both, and no such range is 0.05 eV wide. Within that stretch it comes nearest at 1.98 eV, where ε is −0.19 + 38i across c and 3.0 + 39i along c.", "The order of its spins splits polarisations that the structure makes alike, so its contrast between polarisations and any hyperbolic range may owe something to that order, and aren't given as values.", "The remaining notes are on the crystal's structure and ground state.", "In its magnetic order, a distortion strains the crystal by up to 1.3% and shifts atoms by up to 0.06 Å, which is averaged out in the structure that is given."]}, "run_times": {"this_property": ["r²SCAN single point with independent-particle optics (8 atoms, 3,136 k-points, 111 bands, k·p interpolation between the k-points, spin-polarised): 7.0 min on 16 vCPUs (Intel Xeon)."]}}